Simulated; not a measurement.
{"formula": "C12H18ClNO2", "space_group": "P2_1", "property": "electric field gradients and quadrupole couplings", "method": {"name": "r²SCAN+rVV10", "program": "dft", "known_error": "In our tests on 74 crystals, 83 quadrupole couplings of various elements lay typically 10% from the measured ones, and within 25% four times in five, though small ones can be far off."}, "notes": ["The gradients are for atoms at rest. Vzz is the tensor's principal value of largest size. A coupling is the size of eQVzz/h, for the isotope's tabulated quadrupole moment Q (Stone, IAEA, INDC(NDS)-0833, 2021). A site's number counts its element's sites in the structure's order.", "Our tests had no ²H, and no ¹⁴N in a molecule. Where water or a CH₃, NH₃ or NH₄ group turns, a measured coupling is an average, and can be far smaller.", "The remaining notes are on the crystal's structure and ground state.", "In a crystal of molecules, the gap in r²SCAN+rVV10 was typically 35 to 45% narrower than by G₀W₀ in our tests."], "caution": "Some of these results are doubtful; see the notes after them.", "values": {"sites": {"C1": {"Vzz_1e21_V_per_m2": 0.74, "asymmetry": 0.55}, "C2": {"Vzz_1e21_V_per_m2": 0.81, "asymmetry": 0.67}, "C3": {"Vzz_1e21_V_per_m2": 1.36, "asymmetry": 0.44}, "C4": {"Vzz_1e21_V_per_m2": 3.12, "asymmetry": 0.09}, "C5": {"Vzz_1e21_V_per_m2": 2.59, "asymmetry": 0.27}, "C6": {"Vzz_1e21_V_per_m2": 3.18, "asymmetry": 0.05}, "C7": {"Vzz_1e21_V_per_m2": 3.4, "asymmetry": 0.4}, "C8": {"Vzz_1e21_V_per_m2": 2.4, "asymmetry": 0.65}, "C9": {"Vzz_1e21_V_per_m2": 4.92, "asymmetry": 0.19}, "C10": {"Vzz_1e21_V_per_m2": -3.45, "asymmetry": 0.99}, "C11": {"Vzz_1e21_V_per_m2": 3.24, "asymmetry": 0.05}, "C12": {"Vzz_1e21_V_per_m2": 3.02, "asymmetry": 0.13}, "H1": {"Vzz_1e21_V_per_m2": 2.7, "asymmetry": 0.03, "isotope": "2H", "quadrupole_coupling_size_MHz": 0.186, "highest_NQR_line_MHz": 0.141}, "H2": {"Vzz_1e21_V_per_m2": 2.82, "asymmetry": 0.03, "isotope": "2H", "quadrupole_coupling_size_MHz": 0.195, "highest_NQR_line_MHz": 0.148}, "H3": {"Vzz_1e21_V_per_m2": 2.76, "asymmetry": 0.02, "isotope": "2H", "quadrupole_coupling_size_MHz": 0.191, "highest_NQR_line_MHz": 0.144}, "H4": {"Vzz_1e21_V_per_m2": 2.78, "asymmetry": 0.04, "isotope": "2H", "quadrupole_coupling_size_MHz": 0.192, "highest_NQR_line_MHz": 0.146}, "H5": {"Vzz_1e21_V_per_m2": 2.81, "asymmetry": 0.03, "isotope": "2H", "quadrupole_coupling_size_MHz": 0.194, "highest_NQR_line_MHz": 0.147}, "H6": {"Vzz_1e21_V_per_m2": 2.74, "asymmetry": 0.05, "isotope": "2H", "quadrupole_coupling_size_MHz": 0.189, "highest_NQR_line_MHz": 0.144}, "H7": {"Vzz_1e21_V_per_m2": 2.6, "asymmetry": 0.03, "isotope": "2H", "quadrupole_coupling_size_MHz": 0.179, "highest_NQR_line_MHz": 0.136}, "H8": {"Vzz_1e21_V_per_m2": 2.89, "asymmetry": 0.06, "isotope": "2H", "quadrupole_coupling_size_MHz": 0.199, "highest_NQR_line_MHz": 0.152}, "H9": {"Vzz_1e21_V_per_m2": 2.89, "asymmetry": 0.07, "isotope": "2H", "quadrupole_coupling_size_MHz": 0.2, "highest_NQR_line_MHz": 0.153}, "H10": {"Vzz_1e21_V_per_m2": 2.66, "asymmetry": 0.08, "isotope": "2H", "quadrupole_coupling_size_MHz": 0.184, "highest_NQR_line_MHz": 0.142}, "H11": {"Vzz_1e21_V_per_m2": 2.84, "asymmetry": 0.05, "isotope": "2H", "quadrupole_coupling_size_MHz": 0.196, "highest_NQR_line_MHz": 0.15}, "H12": {"Vzz_1e21_V_per_m2": 2.56, "asymmetry": 0.07, "isotope": "2H", "quadrupole_coupling_size_MHz": 0.177, "highest_NQR_line_MHz": 0.136}, "H13": {"Vzz_1e21_V_per_m2": 2.55, "asymmetry": 0.03, "isotope": "2H", "quadrupole_coupling_size_MHz": 0.176, "highest_NQR_line_MHz": 0.133}, "H14": {"Vzz_1e21_V_per_m2": 2.52, "asymmetry": 0.03, "isotope": "2H", "quadrupole_coupling_size_MHz": 0.174, "highest_NQR_line_MHz": 0.132}, "H15": {"Vzz_1e21_V_per_m2": 2.66, "asymmetry": 0.07, "isotope": "2H", "quadrupole_coupling_size_MHz": 0.184, "highest_NQR_line_MHz": 0.141}, "H16": {"Vzz_1e21_V_per_m2": 2.87, "asymmetry": 0.06, "isotope": "2H", "quadrupole_coupling_size_MHz": 0.198, "highest_NQR_line_MHz": 0.152}, "H17": {"Vzz_1e21_V_per_m2": 2.83, "asymmetry": 0.07, "isotope": "2H", "quadrupole_coupling_size_MHz": 0.196, "highest_NQR_line_MHz": 0.15}, "H18": {"Vzz_1e21_V_per_m2": 2.45, "asymmetry": 0.02, "isotope": "2H", "quadrupole_coupling_size_MHz": 0.17, "highest_NQR_line_MHz": 0.128}, "O1": {"Vzz_1e21_V_per_m2": 15.5, "asymmetry": 0.37, "isotope": "17O", "quadrupole_coupling_size_MHz": 9.57, "highest_NQR_line_MHz": 2.8}, "O2": {"Vzz_1e21_V_per_m2": -14.5, "asymmetry": 0.01, "isotope": "17O", "quadrupole_coupling_size_MHz": 8.98, "highest_NQR_line_MHz": 2.69}, "N": {"Vzz_1e21_V_per_m2": 2.45, "asymmetry": 0.08, "isotope": "14N", "quadrupole_coupling_size_MHz": 1.21, "highest_NQR_line_MHz": 0.931}, "Cl": {"Vzz_1e21_V_per_m2": -3.06, "asymmetry": 0.56, "Vzz_axis": "at 89° to the line to its nearest atom, an H", "isotope": "35Cl", "quadrupole_coupling_size_MHz": 6.04, "highest_NQR_line_MHz": 3.17}}}, "structure": {"cell": {"a": 9.416, "b": 5.472, "c": 12.491, "beta": 104.82}, "sites": [["C", "2a", 0.0222, 0, 0.2498], ["C", "2a", 0.0425, 0.3311, 0.3933], ["C", "2a", 0.1118, 0.0999, 0.3605], ["C", "2a", 0.2538, 0.0322, 0.8606], ["C", "2a", 0.2252, 0.1287, 0.956], ["C", "2a", 0.3437, 0.1572, 0.8064], ["C", "2a", 0.2746, 0.1354, 0.3607], ["C", "2a", 0.2878, 0.3512, -0.0018], ["C", "2a", 0.2587, 0.4644, 0.0995], ["C", "2a", 0.2969, 0.3448, 0.2876], ["C", "2a", 0.4054, 0.3793, 0.8479], ["C", "2a", 0.3783, 0.4746, 0.9438], ["H", "2a", 0.0702, 0.7923, 0.604], ["H", "2a", 0.0098, 0.1356, 0.1839], ["H", "2a", 0.0874, 0.4497, 0.7436], ["H", "2a", 0.0386, 0.477, 0.3327], ["H", "2a", 0.0738, 0.8382, 0.225], ["H", "2a", 0.1019, 0.4017, 0.4742], ["H", "2a", 0.1147, 0.9586, 0.4234], ["H", "2a", 0.2072, 0.8582, 0.8283], ["H", "2a", 0.1562, 0.0299, -0.0011], ["H", "2a", 0.1488, 0.5462, 0.0827], ["H", "2a", 0.3659, 0.0781, 0.7327], ["H", "2a", 0.3157, 0.9666, 0.3331], ["H", "2a", 0.3383, 0.3505, 0.5064], ["H", "2a", 0.3523, 0.0408, 0.526], ["H", "2a", 0.3395, 0.6046, 0.134], ["H", "2a", 0.4747, 0.4789, 0.8058], ["H", "2a", 0.4285, 0.6456, 0.9772], ["H", "2a", 0.4742, 0.1928, 0.4723], ["O", "2a", 0.2632, 0.275, 0.1819], ["O", "2a", 0.3347, 0.5485, 0.3208], ["N", "2a", 0.3643, 0.1853, 0.4748], ["Cl", "2a", 0.3443, 0.6873, 0.5956]], "relaxed_in": "r²SCAN+rVV10", "starting_structure": "a measured one from the Crystallography Open Database"}, "ground_state": {"method": "r²SCAN+rVV10", "program": "dft", "energy_above_hull_meV_per_atom": 136, "magnetic_order": "none"}, "notes_on_the_results": {"notes": ["By Löwdin's projections, Cl's p orbital along the axis of Vzz holds 1.94 electrons, and the two across it 1.86 each on average. These counts move charge from anions to cations, so they compare only between sites with like neighbours, and to about 0.03 electron. In our tests an imbalance of under 0.2 electron followed the gradient poorly.", "Where the asymmetry is near 1, Vzz's sign and axis say little.", "The remaining notes are on the crystal's structure and ground state.", "The crystal's relaxation moved far from the starting structure.", "Its volume ends 9% smaller than in the measured structure from which it began. The calculation leaves out thermal and zero-point expansion."]}, "run_times": {"this_property": ["r²SCAN+rVV10 single point with electric field gradients (68 atoms, 60 k-points): 23 s on 16 vCPUs (AMD EPYC).", "r²SCAN+rVV10 single point (68 atoms, 60 k-points): 36 s on 16 vCPUs (AMD EPYC).", "Together these used 16 vCPU-minutes."]}}